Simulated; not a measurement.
{"material": "amorphous SiO₂/largely crystalline HfO₂ with an oxide layer of 50% Pa and 50% Ta, at 3.6×10¹⁴ cations/cm²", "family": "thinner and thicker dipole layers between amorphous silica and largely crystalline hafnia", "design": {"dopant": "Ta", "codopant": "Pa", "share": 50, "cations": 4}, "added_cations_1e14_per_cm2": {"Pa": 1.81, "Ta": 1.81}, "method": "Learned potentials made this structure. NEP89 quenched the two films, and PET-MAD relaxed them, and then, with every mass set to 25 u, melted the middle of the stack at 5000 K, held it at 3200 K for 4.5 ps, cooled it to 1400 K in 9 ps and then to 100 K, and relaxed it. r²SCAN in our DFT code at 500 eV (PAW, Γ point, dipole correction) then relaxed it for up to 12 steps, towards 0.12 eV/Å. Atoms tagged 0 stayed where the potentials put them, and those tagged 2 moved as one body. The undoped stacks' and crystalline oxides' values were calculated beforehand in our DFT code, with the same PAW files. A threshold shift is the vacuum step of a blank, which is the same stack with a layer of HfO₂, less this stack's. The blank's layer has as many cations as this one. What HSE06 adds to the blank is taken from a blank with eight. No cell was tested for whether bonds still join the silica to the hafnia.", "check_against_measurements": {"summary": "At these doses this method failed its check, on La, Al and Y. With 4 cations their shifts from the blank were 0.165 V off (root mean square), where predicting no shift gives 0.166, and with 12 they were 0.37 V off, against 0.29. From the stack with no layer, which wasn't the check's zero, they were 0.05 and 0.20 V off. At both doses the three came out in the measured order, and differences between them were 0.04 and 0.31 V off, against 0.26 and 0.47 for predicting none. The measured values were interpolated or scaled from other doses. The other elements, and the gap, thickness and energy, are unchecked.", "properties": {}}, "limits": "There is no silicon channel, gate metal or fixed charge, and the layer was put at the interface by hand. The potentials have no explicit long-range electrostatics. PET-MAD's energies favour large dipoles more than r²SCAN's do, so it probably exaggerates differences between layers. The slab's free faces can set its gap. The melt's height is fixed by an assumed volume for each oxide, which the added thickness mostly repeats.", "zero_of_the_shifts": "The blank only adds HfO₂ to HfO₂, which should shift nothing, yet its vacuum step lies 0.21 ± 0.05 V from that of the stack with no layer, for an unknown cause. So the zero of these shifts is unsure by about that much, and those from the blank were mostly more negative than the measured ones.", "cells": 125, "threshold_shift_V": {"mean": -0.216, "standard_error": 0.064}, "added_thickness_angstrom": {"mean": 1.672, "standard_error": 0.024}, "slab_gap_r2SCAN_plus_HSE06_opening_eV": {"mean": 4.385, "standard_error": 0.048}, "energy_per_cation_from_crystalline_oxide_eV": {"mean": 0.314, "standard_error": 0.066}, "single_cells_shifts_V": [0.2, -0.17, -0.29, 0.5, 0.33, 0.32, 0.13, -0.16, -0.64, 0.39, 0.16, -0.39, -1.17, -0.11, 0.02, -0.66, -1.12, -0.58, -0.21, -0.22, -0.41, -0.56, 1.07, -0.67, 0.21, 0.06, -0.82, -0.77, -1.06, 0.83, -0.31, -0.77, -0.66, 0.33, -0.54, -0.59, 0.16, -0.64, -0.87, 0.37, -0.43, -2.96, -0.52, 0.15, -1.02, 0.48, 0.26, -0.46, 0.58, -0.66, -0.74, 0.86, 0.36, 0.7, -2.22, -0.93, 0.73, -0.35, 0.18, 0.05, -0.31, -0.3, 0.1, 0.68, -1.03, -0.43, -0.47, 0.12, -0.16, -0.25, 0.09, 1.51, -0.12, -0.6, -0.18, 0.75, -0.21, 0.32, 1.06, -0.29, -0.6, 0.28, -0.29, 0.3, -0.19, -0.1, -0.68, 0.98, 1.37, -1.1, -0.21, 1.04, -1.07, 1.13, -1.65, -0.83, -1.05, -1.0, 0.85, -0.55, 1.03, -0.1, -1.08, 0.31, -1.08, -0.84, -0.55, -0.43, -0.18, -1.05, -0.4, -0.66, 0.54, -1.12, -0.44, 0.12, -0.14, -0.65, -0.39, -1.91, 0.1, 0.11, -0.57, 0.88, -0.25], "report": "Means over 125 cells, each ± its standard error. Learned potentials melted, quenched and relaxed them, and r²SCAN relaxed their middles further.\nLeft out: 3 because the gap was under 0.2 eV.\nThreshold shift from the blank: −0.22 ± 0.06 V. Single cells scatter by 0.71 V, with quartiles of −0.65, −0.25 and +0.21 V.\nThat is a dipole of −0.16 ± 0.05 D for each added cation, counted positive where the hafnia's side is positive.\nFrom the stack with no layer, the shift would be −0.00 ± 0.06 V. At this dose that zero came nearer the measurements, on the three elements that were compared.\nFormal ionic charges on the same atoms, with no electronic screening, would give −0.93 ± 0.34 V from the blank.\nIn 4 of the cells, HSE06 at fixed atoms moves the shift by −0.03 ± 0.03 V. That isn't included.\nNo measured shift was compared for Pa.\nMeasured with Ta alone, in other stacks: about +0.1 V from a cap of unknown dose (Sato et al., VLSI Symposium 2008).\nPa: effective coordination number 5.1, with Pa–O bonds of 2.16 Å. Of its oxygens, 27% also bind Si and 68% Hf. Its depths have a standard deviation of 1.5 Å.\nTa: effective coordination number 4.9, with Ta–O bonds of 1.93 Å. Of its oxygens, 31% also bind Si and 63% Hf. Its depths have a standard deviation of 1.6 Å.\nAgainst the stack with no layer, Si–O–Si bridges change by −1.4 ± 0.2 a cell, and oxygens on just one Si by +2.9 ± 0.4. Against the blank, whose HfO₂ itself opens about two bridges, they change by +0.2 ± 0.2 and −0.2 ± 0.4.\nThickness added to the stack with no layer: +1.67 ± 0.02 Å. The melt was held 1.62 Å taller, by an assumed 44.6 Å³ for each added cation with its oxygen, so this thickness mostly repeats an input.\nGap of the whole slab: 4.39 ± 0.05 eV, against 5.13 in the blank. It is r²SCAN's mean of 2.91 eV, plus the 1.48 eV that HSE06 adds in 4 of the cells.\nIn r²SCAN the highest filled state lies 94% on O, with 46% in the two unmelted outer layers. In r²SCAN the lowest empty state lies 87% on Pa, 11% on O, with 1% in the two unmelted outer layers. A state's shares are as our DFT code divides it among the atoms, and another division would give other shares.\nEnergy to take in a cation from Pa₂O₅ (space group 15, relaxed in r²SCAN in VASP) and Ta₂O₅ (space group 15, relaxed in r²SCAN in VASP): +0.31 ± 0.07 eV. It includes what the fast quench leaves in the glass.\nThe blank's layer has as many cations as this one. What HSE06 adds to the blank is taken from a blank with eight. No cell was tested for whether bonds still join the silica to the hafnia.\nr²SCAN's root mean square force on the melted atoms was 0.24 eV/Å before it relaxed them. The largest force left in a cell has a median of 0.10 eV/Å, and is at most 2.09.", "run_times": ["melt and quench of 2 cells with the learned potential PET-MAD, 64 runs (158 atoms): 1,996 to 6,061 s each on 4 vCPUs (AMD EPYC, Intel Xeon).", "r²SCAN relaxation in our DFT code, 128 runs (158 atoms): 222 to 3,724 s each on 16 vCPUs (AMD EPYC, Intel Xeon).", "HSE06 single point in our DFT code, 4 runs (158 atoms): 370 to 707 s each on 16 vCPUs (AMD EPYC, Intel Xeon)."]}